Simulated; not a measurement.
{"material": "amorphous TiO₂", "defect": "Mo in place of Ti", "method": "These results are calculated by density functional theory, in the hybrid HSE06 unless a key names another functional. The film is modelled by 6 periodic cells, with no surface, which were chosen from 8 for a low energy and a wide gap. First the learned potential PET-MAD-S 1.6 quenched them from the melt at about 50 K/ps, with springs to keep hot anions from pairing. r²SCAN then aged each by keeping whichever of over 100 local disturbances lowered it, and r²SCAN+rVV10 relaxed it to zero stress. Plain r²SCAN then relaxed its atoms once more. Each site is a random Ti atom of a cell. The film only relaxes about the defect, and isn't melted or annealed with it, so an impurity that was there during growth may be bonded otherwise. Our plane-wave PAW DFT code relaxed each charge at fixed volume and spin, first in r²SCAN (500 eV) from distorted starts and from the neighbouring charges' structures, and then in HSE06 (450 eV) from the best of those, at Γ. Spin–orbit coupling and zero-point motion are left out. Charged cells have Kumagai and Oba's correction, and vertical levels that of Gake et al., both in our own code, with the film's dielectric constants from perturbation theory in r²SCAN, at Γ in one to three of its cells.", "known_error": "In our tests, mostly on vacancies, H and main-group guests in oxides and nitrides, a site's thermodynamic level in HSE06 moved by 0.05 eV in VASP at the same structures (root mean square), by 0.2 in a cell four times as large, and by 0.2 with 60% more starts, which moved a mean of six sites by 0.1. Most hardly moved, and a few by 1 eV or more. Those starts moved HSE06's vertical levels by 0.4 eV, and formation energies in both HSE06 and r²SCAN by 0.2, apart from two sites in Si₃N₄. Where we compared them, HSE06's gaps of such cells lay from about 1.5 eV under measured ones (SiO₂ and AlN) to about 1 over (Nb₂O₅), so whether a level near an edge is in a real film's gap isn't settled.", "check_against_measurements": "In HSE06, eleven vertical levels in amorphous oxides were 0.9 eV from measured absorption, photoemission and detrapping energies (root mean square), which misses our bar of 0.6, though an absorption also has the attraction that these leave out. The error in a change was 1.2 eV, against 2.1 for predicting none. HSE06's thermodynamic levels in two silicate glasses failed against redox potentials in melts: under 80% of pairs were in order, and changes were worse than predicting none. A melt compensates each charge and these cells don't, and the errors follow the defect's charge, by about 1 eV for each unit.", "definitions": "A level is the Fermi level at which two relaxed charges are equal in energy, whatever barrier lies between them. A vertical level keeps the atoms of its first charge, and has no attraction between electron and hole. Each method's edges are its own highest filled and lowest empty levels of the same cell with nothing added. They can be tail states, and they and the film's own traps can lie on the miscoordinated atoms that a fast quench leaves. U is the level at which a charge gains an electron less that at which it loses one. It is given only at sites where every carrier is on or beside the defect, and the spin on the Mo changes in both steps with no bond between anions made or broken, so its mean needn't be the difference of the mean levels. A carrier counts as spread if under about half of it lies in a sphere of 15 atoms' volume. So small a cell can't hold a shallow, hydrogen-like state. A state with no unpaired electron is spin-restricted. Each method has its own state of each charge, which is the lowest that it found, except that one with a spread carrier has to be 0.7 eV lower to count, and one with a carrier trapped elsewhere 0.5 eV. Charges that weren't tried can be lower, as the film itself can trap further carriers. A bond is any contact within 0.45 Å of the covalent radii's sum that no third atom bridges at over 80°. Formation energies have the Fermi level at the method's own valence edge, and exchange atoms with bcc Mo and ω-Ti. They leave out what the glass itself gained, where undoing the defect shows a gain. If the Mo held all the change, its formal valence would be the charge plus 4. An atom's spin or share is that in its Voronoi cell.", "charges_tried": ["+2", "+1", "0", "−1"], "site": "1 of 6", "place_angstrom": [9.82, 2.92, 1.1], "bonds_of_the_Ti_that_was_there_in_r2scan": "O at 1.80, O at 1.92, O at 1.96, O at 1.96, O at 2.17, O at 2.22, O at 2.59 Å", "the_host_cells_atoms_by_number_of_bonds_in_r2scan": {"O": {"2": 14, "3": 55, "4": 3}, "Ti": {"4": 1, "5": 11, "6": 22, "7": 2}}, "structure_before_relaxing_made_from_the_r2scan_host": {"lattice_angstrom": [[10.664, 0.099, 0.021], [0.099, 10.546, 0.112], [0.021, 0.118, 11.075]], "positions_angstrom": {"O1": [8.8, 3.4, 10.56], "O2": [9.72, 7.33, 10.16], "O3": [4.75, 6.49, 8.78], "O4": [3.1, 1.81, 10.62], "O5": [5.94, 9.86, 2.09], "O6": [5.13, 2.06, 8.07], "O7": [6.82, 10.5, 8.27], "O8": [3.29, 4.92, 2.75], "O9": [7.16, 10.32, 5.16], "O10": [10.29, 5.09, 1.02], "O11": [1.79, 2.48, 8.04], "O12": [2.86, 7.14, 7.31], "O13": [4.77, 0.85, 5.67], "O14": [10.26, 10.37, 5.11], "O15": [7.7, 7.9, 4.35], "O16": [4.46, 7.49, 2.28], "O17": [3.17, 9.18, 0.49], "O18": [6.52, 1.99, 11.0], "O19": [8.03, 10.03, 11.21], "O20": [10.56, 7.24, 7.83], "O21": [1.97, 7.42, 9.89], "O22": [2.68, 9.36, 2.98], "O23": [3.44, 0.05, 8.22], "O24": [3.84, 6.53, 4.94], "O25": [1.55, 10.35, 9.68], "O26": [4.18, 1.03, 3.21], "O27": [5.15, 9.0, 4.48], "O28": [8.65, 10.0, 3.05], "O29": [1.54, 6.83, 1.8], "O30": [9.84, 3.79, 7.91], "O31": [1.67, 1.27, 3.7], "O32": [7.6, 3.96, 4.65], "O33": [9.68, 2.14, 3.57], "O34": [9.09, 7.87, 1.73], "O35": [2.23, 4.7, 11.14], "O36": [9.08, 6.11, 3.54], "O37": [8.79, 5.57, 6.03], "O38": [9.51, 9.46, 8.94], "O39": [1.17, 9.17, 7.6], "O40": [0.3, 9.16, 2.86], "O41": [4.83, 3.27, 4.34], "O42": [8.1, 3.45, 1.87], "O43": [4.47, 4.78, 6.66], "O44": [0.3, 9.07, 0.34], "O45": [8.47, 1.62, 6.17], "O46": [6.2, 7.94, 11.08], "O47": [2.41, 3.32, 5.16], "O48": [3.74, 4.14, 9.2], "O49": [6.92, 1.63, 3.42], "O50": [5.19, 10.28, 10.47], "O51": [0.47, 2.68, 10.43], "O52": [5.61, 3.86, 1.54], "O53": [7.49, 5.64, 0.33], "O54": [6.21, 4.44, 9.73], "O55": [10.56, 7.53, 4.98], "O56": [2.18, 8.62, 5.2], "O57": [6.32, 6.72, 5.97], "O58": [9.71, 1.13, 1.04], "O59": [5.24, 8.75, 7.02], "O60": [1.5, 4.92, 8.7], "O61": [6.12, 5.5, 3.34], "O62": [4.41, 6.05, 11.19], "O63": [0.78, 4.79, 3.56], "O64": [0.85, 3.05, 1.94], "O65": [8.29, 8.88, 6.92], "O66": [8.31, 1.38, 9.09], "O67": [10.45, 3.67, 5.52], "O68": [1.2, 5.61, 6.14], "O69": [10.38, 1.09, 7.86], "O70": [7.39, 6.85, 8.74], "O71": [2.15, 0.57, 5.9], "O72": [7.06, 3.81, 7.34], "Ti73": [3.1, 5.91, 9.79], "Ti74": [6.64, 3.42, 3.13], "Ti75": [5.33, 3.8, 8.12], "Ti76": [3.32, 10.65, 10.24], "Ti77": [4.73, 5.55, 1.94], "Ti78": [8.93, 7.76, 8.34], "Ti79": [7.44, 5.97, 4.61], "Ti80": [0.98, 4.05, 7.27], "Ti81": [3.41, 1.68, 4.71], "Ti82": [3.72, 8.1, 3.95], "Ti83": [9.38, 8.11, 3.58], "Ti84": [5.81, 10.7, 3.7], "Ti85": [1.64, 8.59, 1.57], "Ti86": [0.62, 2.85, 3.87], "Ti87": [0.65, 8.61, 9.5], "Ti88": [4.6, 6.89, 6.95], "Ti89": [1.29, 10.05, 4.34], "Ti90": [9.83, 2.5, 9.2], "Ti91": [6.24, 6.41, 10.04], "Ti92": [1.54, 0.41, 7.6], "Ti93": [1.39, 4.95, 1.73], "Ti94": [1.28, 7.54, 6.52], "Ti95": [9.12, 6.42, 0.58], "Ti96": [3.77, 4.58, 4.9], "Ti97": [5.05, 0.29, 7.38], "Ti98": [10.35, 5.62, 4.93], "Ti99": [9.4, 9.91, 1.3], "Ti100": [5.06, 8.83, 0.93], "Ti101": [8.68, 0.77, 4.37], "Ti102": [2.23, 3.2, 9.84], "Ti103": [8.46, 3.6, 6.33], "Ti104": [6.75, 8.65, 5.86], "Ti105": [7.0, 3.58, 0.18], "Ti106": [6.84, 0.49, 10.09], "Ti107": [8.76, 10.77, 7.73], "Mo108": [9.82, 2.92, 1.1]}}, "gap_in_hse06_ev": 4.27, "gap_in_r2scan_ev": 3.01, "levels": [{"charges": "+2/+1", "above_valence_edge_in_hse06_ev": 2.91, "below_conduction_edge_in_hse06_ev": 1.36, "above_valence_edge_in_r2scan_ev": 2.32}, {"charges": "+1/0", "above_valence_edge_in_hse06_ev": 3.15, "below_conduction_edge_in_hse06_ev": 1.12, "above_valence_edge_in_r2scan_ev": 2.5}, {"charges": "0/−1", "above_valence_edge_in_hse06_ev": 3.74, "below_conduction_edge_in_hse06_ev": 0.53, "above_valence_edge_in_r2scan_ev": 2.95}], "vertical_levels": [{"from_charge": "+2", "to_charge": "+1", "above_valence_edge_in_hse06_ev": 3.93, "below_conduction_edge_in_hse06_ev": 0.34}, {"from_charge": "+1", "to_charge": "+2", "above_valence_edge_in_hse06_ev": 1.68, "below_conduction_edge_in_hse06_ev": 2.59}, {"from_charge": "+1", "to_charge": "0", "above_valence_edge_in_hse06_ev": 4.04, "below_conduction_edge_in_hse06_ev": 0.23}, {"from_charge": "0", "to_charge": "+1", "above_valence_edge_in_hse06_ev": 2.19, "below_conduction_edge_in_hse06_ev": 2.08}, {"from_charge": "−1", "to_charge": "0", "above_valence_edge_in_hse06_ev": 2.71, "below_conduction_edge_in_hse06_ev": 1.55}], "u_by_charge_in_hse06_ev": {"+1": 0.24, "0": 0.6}, "states_in_hse06": [{"charge": "+2", "unpaired_electrons": 0, "lowest_of_the_charges_tried_at_fermi_levels": "below 2.91 eV", "formation_energy_in_r2scan_ev": -0.7, "correction_included_in_hse06_ev": 0.21, "bonds_of_the_added_Mo": "O at 1.75, O at 1.76, O at 1.85, O at 1.91, O at 2.07, O at 2.24 Å", "unpaired_electrons_tried_in_either_method": [0], "starts": {"HSE06": 1, "r²SCAN": 7}, "largest_force_ev_per_angstrom": 0.03, "relaxed_positions_of_atoms_that_moved_over_0.15_angstrom": {"O6": [5.24, 2.03, 8.38], "O8": [3.2, 4.95, 2.57], "O12": [2.84, 6.95, 7.47], "O13": [4.73, 1.04, 5.92], "O20": [10.43, 7.11, 7.53], "O26": [4.19, 1.02, 3.4], "O39": [1.23, 9.05, 7.68], "O41": [4.59, 3.38, 4.4], "O42": [8.41, 3.44, 1.77], "O47": [2.32, 3.24, 5.44], "O52": [5.77, 3.85, 1.66], "O60": [1.52, 4.92, 8.49], "O62": [4.65, 5.98, 11.26], "O68": [1.39, 5.53, 5.94], "Ti73": [2.88, 6.04, 9.16], "Ti74": [6.2, 3.4, 3.44], "Ti80": [1.03, 3.86, 7.04], "Ti81": [3.35, 1.66, 4.87], "Ti90": [9.94, 2.42, 9.04], "Ti93": [1.52, 5.02, 1.63], "Ti96": [3.54, 4.72, 5.2], "Ti97": [5.06, 0.35, 7.52], "Mo108": [9.87, 2.9, 0.95]}}, {"charge": "+1", "unpaired_electrons": 1, "carriers": "on or beside the defect", "lowest_of_the_charges_tried_at_fermi_levels": "above 2.91 eV and below 3.15 eV", "formation_energy_in_r2scan_ev": 1.62, "correction_included_in_hse06_ev": 0.12, "bonds_of_the_added_Mo": "O at 1.82, O at 1.88, O at 1.93, O at 1.97, O at 2.17, O at 2.26, O at 2.34 Å", "atoms_with_most_spin": [{"atom": "Mo108", "spin": 0.73}], "unpaired_electrons_tried_in_either_method": [1], "starts": {"HSE06": 1, "r²SCAN": 7}, "largest_force_ev_per_angstrom": 0.025}, {"charge": "0", "unpaired_electrons": 2, "carriers": "on or beside the defect", "lowest_of_the_charges_tried_at_fermi_levels": "above 3.15 eV and below 3.74 eV", "formation_energy_in_r2scan_ev": 4.12, "bonds_of_the_added_Mo": "O at 1.94, O at 1.98, O at 2.01, O at 2.01, O at 2.19, O at 2.20, O at 2.29 Å", "atoms_with_most_spin": [{"atom": "Mo108", "spin": 1.49}], "other_minima": [{"uncorrected_energy_over_this_in_hse06_ev": 0.51, "unpaired_electrons": 0}], "unpaired_electrons_tried_in_either_method": [0, 2], "starts": {"HSE06": 3, "r²SCAN": 10}, "largest_force_ev_per_angstrom": 0.019, "relaxed_positions_of_atoms_that_moved_over_0.15_angstrom": {"O33": [9.72, 2.19, 3.37]}}, {"charge": "−1", "unpaired_electrons": 3, "carriers": "on or beside the defect", "lowest_of_the_charges_tried_at_fermi_levels": "above 3.74 eV", "formation_energy_in_r2scan_ev": 7.06, "correction_included_in_hse06_ev": -0.04, "bonds_of_the_added_Mo": "O at 1.99, O at 2.04, O at 2.06, O at 2.08, O at 2.13, O at 2.13 Å", "atoms_with_most_spin": [{"atom": "Mo108", "spin": 2.13}, {"atom": "Ti99", "spin": 0.12, "from_the_added_atom_angstrom": 3.7, "bonds": "O at 1.71, O at 1.86, O at 1.94, O at 2.00, O at 2.19, O at 2.28 Å"}], "other_minima": [{"uncorrected_energy_over_this_in_hse06_ev": -0.2, "unpaired_electrons": 3, "carriers": "some trapped elsewhere in the film"}, {"uncorrected_energy_over_this_in_hse06_ev": -0.19, "unpaired_electrons": 1, "carriers": "some trapped elsewhere in the film"}, {"uncorrected_energy_over_this_in_hse06_ev": 0.18, "unpaired_electrons": 1, "carriers": "some trapped elsewhere in the film"}], "unpaired_electrons_tried_in_either_method": [1, 3], "starts": {"HSE06": 5, "r²SCAN": 15}, "largest_force_ev_per_angstrom": 0.035, "relaxed_positions_of_atoms_that_moved_over_0.15_angstrom": {"O1": [8.74, 3.48, 10.37], "O30": [9.88, 3.7, 7.78], "O47": [2.42, 3.35, 5.45], "O60": [1.5, 4.79, 8.53], "O64": [1.04, 3.04, 1.94], "Ti80": [1.05, 3.92, 7.09], "Ti86": [0.49, 2.81, 3.74], "Mo108": [9.92, 3.06, 0.92]}}]}